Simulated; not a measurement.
{"material": "amorphous SiO₂/largely crystalline HfO₂ with an oxide layer of Bi, at 3.6×10¹⁴ cations/cm²", "family": "thinner and thicker dipole layers between amorphous silica and largely crystalline hafnia", "design": {"dopant": "Bi", "codopant": null, "share": 50, "cations": 4}, "added_cations_1e14_per_cm2": {"Bi": 3.63}, "method": "Learned potentials made this structure. NEP89 quenched the two films, and PET-MAD relaxed them, and then, with every mass set to 25 u, melted the middle of the stack at 5000 K, held it at 3200 K for 4.5 ps, cooled it to 1400 K in 9 ps and then to 100 K, and relaxed it. r²SCAN at 500 eV (PAW, Γ point, dipole correction) then relaxed it for up to 12 steps, towards 0.12 eV/Å. Atoms tagged 0 stayed where the potentials put them, and those tagged 2 moved as one body. The undoped stacks' and crystalline oxides' values were calculated beforehand in the DFT code, with the same PAW files. A threshold shift is the vacuum step of a blank, which is the same stack with a layer of HfO₂, less this stack's. The blank's layer has as many cations as this one. What HSE06 adds to the blank is taken from a blank with eight. No cell was tested for whether bonds still join the silica to the hafnia.", "check_against_measurements": "At this dose the method failed its check. With La, Al and Y, mean shifts from the blank were 0.165 V off, where predicting no shift gives 0.166, though the three came out in the measured order. From the stack with no layer, which wasn't the check's zero, they were 0.05 V off. The measured values were interpolated or scaled from other doses, and the other elements and quantities are unchecked at this one. No measured shift was compared for Bi.", "limits": "There is no silicon channel, gate metal or fixed charge, and the layer was put at the interface by hand. The potentials have no explicit long-range electrostatics. PET-MAD's energies favour large dipoles more than r²SCAN's do, so it probably exaggerates differences between layers. The slab's free faces can set its gap. The melt's height is fixed by an assumed volume for each oxide, which the added thickness mostly repeats.", "note": "This is one small glass. Its step scatters from glass to glass by 0.6 to 1.2 V, depending on the layer, so only the mean of many is a prediction. A state's shares are as the DFT code divides it among the atoms, and another division would give other shares.", "zero_of_the_shifts": "The blank only adds HfO₂ to HfO₂, which should shift nothing, yet its vacuum step lies 0.21 ± 0.05 V from that of the stack with no layer, for an unknown cause. So the zero of these shifts is unsure by about that much, and those from the blank were mostly more negative than the measured ones.", "threshold_shift_of_all_cells_V": {"mean": -0.483, "standard_error": 0.069, "cells": 128, "mean_from_the_stack_with_no_layer": -0.269}, "r2SCAN": {"vacuum_step_hafnia_less_silica_eV": -1.117, "slab_gap_eV": 3.782, "highest_filled_state_shares": {"O": 0.95, "Si": 0.0, "Hf": 0.05, "Bi": 0.0}, "lowest_empty_state_shares": {"O": 0.43, "Si": 0.02, "Hf": 0.08, "Bi": 0.47}, "threshold_shift_V": -0.551, "largest_force_left_eV_per_angstrom": 0.07, "dopants": {"Bi": {"effective_coordination_number": 2.84, "oxygen_bond_angstrom": 2.089, "share_of_its_oxygens_on_Si": 0.09, "share_of_its_oxygens_on_Hf": 0.82}}, "Si_O_Si_bridges": 46, "oxygens_on_one_Si": 4, "O_O_bonds": 0}, "structure_from_the_learned_potentials": {"cell_angstrom": [10.5, 10.5, 28.0], "elements": "O O O Si O O Si O O Si Si Si O O Si Si O Si O Si O Si Si Si O O Si O Si O O O Si Si O O Si O O Si O O Si O O O O O O O O O O Si O Si Si O O Si O O O O O O O O Si O O O O O O O Hf Hf Hf Hf Hf Hf O Hf O Hf O O O O Hf O Hf O O O Hf O O Hf O O O O O O Hf Hf O O O O Hf Hf O O O O O O O O O O Hf O O O O O Hf Hf Hf Hf O Hf O Hf O O O O O Hf O Bi O Bi Bi O O O Bi O", "tags": "1001000010000011101111011111001000101000010000101111001100011000011101012112222121111112122211222211221111112121212121112122212122112222121212211111111111", "positions_angstrom": [[1.438, 10.226, 12.658], [1.394, 6.51, 7.39], [8.62, 4.161, 5.132], [0.465, 6.412, 11.011], [8.257, 10.079, 8.672], [5.277, 7.773, 5.604], [3.845, 8.242, 6.172], [9.301, 0.424, 6.571], [5.058, 8.399, 10.072], [4.896, 7.31, 8.883], [1.675, 0.043, 8.758], [8.517, 4.153, 8.26], [9.757, 8.275, 7.304], [2.667, 0.768, 7.721], [8.397, 10.072, 10.379], [6.929, 2.268, 11.016], [5.611, 2.378, 11.955], [6.628, 7.547, 6.458], [4.315, 5.958, 9.582], [2.674, 0.178, 11.776], [4.028, 2.238, 9.868], [7.471, 7.609, 12.164], [4.367, 3.67, 6.175], [4.686, 8.332, 11.645], [9.764, 10.494, 11.219], [9.858, 5.275, 11.452], [8.316, 4.947, 11.117], [9.704, 9.647, 13.841], [2.022, 5.938, 6.007], [6.277, 7.185, 8.025], [7.993, 8.594, 10.941], [3.202, 4.806, 6.041], [3.911, 0.792, 6.71], [8.727, 9.536, 7.222], [6.517, 2.657, 9.488], [3.847, 7.892, 7.776], [10.361, 0.144, 12.782], [3.892, 2.138, 5.752], [4.679, 3.568, 7.764], [0.535, 7.675, 8.11], [0.061, 2.708, 6.301], [7.951, 3.414, 11.6], [7.195, 4.681, 5.803], [7.486, 8.92, 6.39], [1.434, 8.998, 8.354], [0.747, 5.16, 5.29], [8.383, 7.415, 13.426], [3.81, 9.864, 5.93], [0.069, 7.153, 9.603], [7.385, 0.729, 10.944], [6.001, 8.209, 12.562], [3.058, 1.729, 12.188], [7.202, 4.192, 7.341], [10.064, 4.243, 5.952], [7.256, 6.063, 11.61], [3.449, 5.702, 10.948], [5.148, 2.332, 8.693], [7.341, 6.294, 5.742], [0.371, 0.977, 8.557], [4.116, 2.694, 11.42], [2.288, 0.084, 10.228], [2.702, 7.331, 5.418], [9.688, 4.899, 7.403], [8.979, 2.593, 8.377], [5.714, 4.137, 5.325], [1.87, 5.658, 10.681], [3.826, 4.274, 11.619], [8.195, 4.998, 9.536], [9.943, 1.676, 7.425], [3.789, 6.981, 11.921], [5.21, 1.019, 7.706], [3.909, 9.672, 12.094], [9.93, 0.827, 22.868], [9.901, 6.227, 15.485], [6.613, 2.232, 14.935], [1.181, 3.22, 20.852], [2.934, 4.637, 21.333], [1.181, 1.974, 22.439], [8.187, 7.219, 22.443], [10.267, 7.718, 14.11], [6.433, 4.638, 21.332], [8.106, 2.877, 18.782], [6.411, 9.147, 19.021], [8.296, 8.387, 18.63], [1.156, 9.894, 17.312], [2.969, 0.407, 17.097], [10.224, 7.25, 18.442], [8.192, 8.468, 20.86], [1.464, 8.222, 15.057], [1.183, 5.748, 21.052], [9.934, 9.883, 21.346], [1.185, 8.469, 20.859], [1.097, 3.159, 18.682], [9.916, 9.684, 19.25], [9.937, 8.516, 22.822], [2.932, 8.517, 22.816], [8.182, 1.972, 22.438], [2.931, 3.27, 22.808], [8.618, 9.456, 17.036], [6.392, 5.318, 17.272], [9.932, 3.268, 22.813], [4.682, 0.499, 21.049], [7.873, 6.643, 17.762], [5.028, 6.659, 17.853], [6.468, 1.85, 19.188], [4.012, 9.123, 16.804], [1.22, 8.527, 18.784], [3.148, 5.502, 17.534], [4.684, 5.752, 21.044], [2.899, 4.306, 19.257], [6.43, 3.269, 22.803], [2.752, 1.891, 18.5], [2.931, 9.886, 21.342], [4.549, 8.408, 18.668], [2.937, 6.075, 22.861], [8.274, 4.136, 17.018], [8.185, 0.495, 21.053], [9.87, 4.402, 19.164], [0.586, 2.037, 16.715], [9.958, 1.848, 19.015], [2.932, 0.829, 22.864], [1.205, 4.713, 17.308], [1.18, 0.497, 21.054], [4.68, 3.225, 20.849], [6.432, 9.886, 21.341], [0.601, 7.32, 12.326], [6.434, 6.075, 22.86], [4.656, 4.084, 17.285], [8.188, 3.22, 20.851], [8.185, 5.748, 21.049], [9.898, 0.478, 17.531], [4.728, 2.715, 18.764], [4.681, 1.975, 22.433], [4.686, 7.221, 22.439], [9.933, 6.073, 22.865], [9.934, 4.635, 21.337], [8.158, 1.511, 17.158], [1.184, 7.22, 22.444], [2.686, 7.183, 18.579], [6.435, 8.517, 22.813], [3.002, 9.704, 19.21], [4.684, 8.474, 20.857], [6.43, 0.828, 22.862], [9.78, 5.636, 17.334], [3.229, 6.091, 15.673], [6.575, 0.552, 16.131], [6.538, 4.378, 19.136], [1.388, 2.466, 14.751], [7.887, 3.828, 14.765], [6.483, 5.199, 15.3], [2.687, 0.953, 15.237], [4.872, 1.208, 17.269], [3.44, 7.959, 14.888], [10.39, 1.643, 13.455]]}, "structure_after_r2SCAN": {"cell_angstrom": [10.5, 10.5, 28.0], "elements": "O O O Si O O Si O O Si Si Si O O Si Si O Si O Si O Si Si Si O O Si O Si O O O Si Si O O Si O O Si O O Si O O O O O O O O O O Si O Si Si O O Si O O O O O O O O Si O O O O O O O Hf Hf Hf Hf Hf Hf O Hf O Hf O O O O Hf O Hf O O O Hf O O Hf O O O O O O Hf Hf O O O O Hf Hf O O O O O O O O O O Hf O O O O O Hf Hf Hf Hf O Hf O Hf O O O O O Hf O Bi O Bi Bi O O O Bi O", "tags": "1001000010000011101111011111001000101000010000101111001100011000011101012112222121111112122211222211221111112121212121112122212122112222121212211111111111", "positions_angstrom": [[1.403, 10.252, 12.636], [1.394, 6.51, 7.39], [8.62, 4.161, 5.132], [0.449, 6.408, 10.988], [8.257, 10.079, 8.672], [5.277, 7.773, 5.604], [3.845, 8.242, 6.172], [9.301, 0.424, 6.571], [5.037, 8.417, 10.054], [4.896, 7.31, 8.883], [1.675, 0.043, 8.758], [8.517, 4.153, 8.26], [9.757, 8.275, 7.304], [2.667, 0.768, 7.721], [8.374, 10.063, 10.362], [6.919, 2.26, 11.008], [5.598, 2.385, 11.932], [6.628, 7.547, 6.458], [4.312, 5.96, 9.574], [2.651, 0.197, 11.772], [4.022, 2.249, 9.856], [7.43, 7.616, 12.13], [4.367, 3.67, 6.175], [4.652, 8.346, 11.62], [9.761, 10.465, 11.153], [9.846, 5.276, 11.448], [8.306, 4.95, 11.104], [9.66, 9.728, 13.802], [2.022, 5.938, 6.007], [6.277, 7.185, 8.025], [7.946, 8.586, 10.901], [3.202, 4.806, 6.041], [3.911, 0.792, 6.71], [8.727, 9.536, 7.222], [6.522, 2.647, 9.477], [3.847, 7.892, 7.776], [10.326, 0.184, 12.712], [3.892, 2.138, 5.752], [4.679, 3.568, 7.764], [0.535, 7.675, 8.11], [0.061, 2.708, 6.301], [7.943, 3.414, 11.574], [7.195, 4.681, 5.803], [7.486, 8.92, 6.39], [1.434, 8.998, 8.354], [0.747, 5.16, 5.29], [8.346, 7.483, 13.389], [3.81, 9.864, 5.93], [0.049, 7.135, 9.581], [7.377, 0.722, 10.954], [5.96, 8.204, 12.536], [3.037, 1.747, 12.164], [7.202, 4.192, 7.341], [10.064, 4.243, 5.952], [7.24, 6.056, 11.605], [3.43, 5.703, 10.928], [5.148, 2.332, 8.693], [7.341, 6.294, 5.742], [0.371, 0.977, 8.557], [4.106, 2.706, 11.406], [2.289, 0.086, 10.222], [2.702, 7.331, 5.418], [9.688, 4.899, 7.403], [8.979, 2.593, 8.377], [5.714, 4.137, 5.325], [1.85, 5.644, 10.667], [3.819, 4.285, 11.608], [8.189, 5.01, 9.525], [9.943, 1.676, 7.425], [3.74, 7.003, 11.883], [5.21, 1.019, 7.706], [3.886, 9.688, 12.086], [9.848, 0.856, 22.629], [9.871, 6.226, 15.304], [6.556, 2.34, 14.7], [1.099, 3.249, 20.613], [2.851, 4.667, 21.094], [1.099, 2.004, 22.201], [8.105, 7.249, 22.204], [10.236, 7.778, 14.035], [6.351, 4.668, 21.094], [8.022, 2.914, 18.547], [6.333, 9.198, 18.793], [8.22, 8.448, 18.394], [1.083, 9.974, 17.082], [2.904, 0.473, 16.868], [10.15, 7.323, 18.204], [8.11, 8.498, 20.621], [1.437, 8.269, 14.967], [1.1, 5.777, 20.814], [9.852, 9.913, 21.107], [1.102, 8.498, 20.621], [1.019, 3.198, 18.447], [9.834, 9.745, 19.008], [9.855, 8.545, 22.583], [2.85, 8.547, 22.577], [8.1, 2.002, 22.199], [2.848, 3.299, 22.569], [8.539, 9.511, 16.796], [6.309, 5.388, 17.044], [9.849, 3.298, 22.574], [4.6, 0.528, 20.81], [7.794, 6.693, 17.565], [4.941, 6.725, 17.603], [6.39, 1.886, 18.925], [3.965, 9.201, 16.58], [1.144, 8.594, 18.549], [3.065, 5.555, 17.312], [4.602, 5.781, 20.806], [2.828, 4.344, 19.017], [6.348, 3.298, 22.565], [2.676, 1.937, 18.27], [2.848, 9.915, 21.103], [4.478, 8.463, 18.44], [2.855, 6.104, 22.622], [8.188, 4.2, 16.806], [8.102, 0.525, 20.815], [9.792, 4.444, 18.937], [0.494, 2.124, 16.489], [9.875, 1.892, 18.78], [2.85, 0.858, 22.625], [1.129, 4.756, 17.094], [1.098, 0.526, 20.816], [4.598, 3.255, 20.61], [6.35, 9.916, 21.102], [0.578, 7.365, 12.264], [6.352, 6.105, 22.621], [4.585, 4.151, 17.049], [8.106, 3.249, 20.613], [8.103, 5.778, 20.81], [9.823, 0.534, 17.287], [4.655, 2.781, 18.522], [4.599, 2.004, 22.195], [4.603, 7.251, 22.2], [9.851, 6.103, 22.626], [9.852, 4.664, 21.098], [8.095, 1.584, 16.893], [1.102, 7.25, 22.205], [2.6, 7.246, 18.325], [6.353, 8.547, 22.574], [2.925, 9.757, 18.972], [4.601, 8.503, 20.618], [6.348, 0.858, 22.623], [9.699, 5.686, 17.161], [3.138, 6.09, 15.437], [6.502, 0.649, 15.871], [6.442, 4.414, 18.898], [1.307, 2.59, 14.553], [7.843, 3.928, 14.571], [6.418, 5.294, 15.074], [2.612, 1.083, 15.033], [4.795, 1.3, 17.005], [3.401, 7.978, 14.724], [10.331, 1.72, 13.274]]}, "run_times": ["melt and quench of 2 cells with the learned potential PET-MAD, 64 runs (154 atoms): 1,754 to 5,091 s each on 4 vCPUs (AMD EPYC, Intel Xeon).", "r²SCAN relaxation, 128 runs (154 atoms): 95 to 1,143 s each on 16 vCPUs (AMD EPYC, Intel Xeon).", "HSE06 single point, 4 runs (154 atoms): 344 to 1,081 s each on 16 vCPUs (AMD EPYC, Intel Xeon)."]}